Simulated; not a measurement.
{"formula": "Sc8In2Ga", "space_group": "Immm", "property": "relaxed structure and formation energy", "method": {"name": "r²SCAN", "program": "dft", "known_error": "On alloys and other crystals with few anions or none in our tests, it missed measured formation enthalpies by 0.05 eV per atom and volumes by 1.5% on average. Its competing phases and elements may have used any of our builds. Put on one zero, their energies agreed within 0.13 meV per atom in nine of ten, but about one magnetic run in fifty ended in another state."}, "notes": ["A learned potential took the relaxation's first steps, and DFT finished it. No distortion of lower symmetry was looked for, except any that an order of spins or orbitals brings, so the crystal may be unstable against one.", "The hull is built from a list of measured and predicted phases of these elements, in the same method. Most of those were relaxed by a learned potential and then loosely by DFT, which in a few left the potential's cell as it was.", "In our tests the cohesive energies of 22 transition metals missed by 0.4 eV per atom on average, and a compound carries its elements' errors in proportion.", "The states at the Fermi level are averaged over about 0.1 eV.", "A label such as Sc1 counts that element's sites, in the structure's order.", "The formation energy is relative to hcp Sc (ferromagnetic in r²SCAN, unlike the real metal; the moments lower that metal by about 40 meV per Sc atom), tetragonal In and α-Ga.", "Our list of phases has no other structure of this formula, so none was compared.", "r²SCAN can give a metal moments that are too large, or that the real one lacks, and can choose the wrong order."], "values": {"formation_energy_eV_per_atom": -0.322, "energy_above_hull_meV_per_atom": 104, "cohesive_energy_eV_per_atom": 3.95, "band_gap_eV": 0.0, "states_at_fermi_level_per_eV_per_atom": 0.76, "unenhanced_sommerfeld_coefficient_mJ_per_K2_per_mol_of_atoms": 1.79, "density_g_per_cm3": 4.31, "volume_Å3_per_atom": 23.07, "magnetic_order": "ferromagnetic", "kind_of_order_is_decided_in_this_method": true, "net_moment_μB_per_formula_unit": 4.91, "dimensions_of_bonding": 3, "is_polar": false, "nearest_neighbours_Å": {"Sc–Ga": 2.72, "Sc–In": 3.05, "Sc–Sc": 3.09}, "neighbours": {"Sc1": "2 Ga at 3.01 Å, 8 Sc at 3.25 to 3.34 Å and 2 In at 3.26 Å", "Sc2": "8 Sc (2 at 3.09, 4 at 3.17 and 2 at 3.31 Å) and 4 In (2 at 3.16 and 2 at 3.33 Å)", "Sc3": "1 Ga at 2.72 Å, 3 In (2 at 3.05 and 1 at 3.25 Å) and 7 Sc at 3.09 to 3.54 Å", "In": "12 Sc at 3.05 to 3.33 Å [anticuboctahedron]", "Ga": "8 Sc (4 at 2.72 and 4 at 3.01 Å) [cube]"}, "lowest_mixture_of_other_formulas": [{"formula": "Sc3In", "space_group": "P6_3/mmc", "share_of_atoms": 0.727, "formation_energy_eV_per_atom": -0.382, "structure_is_from": "the Materials Project"}, {"formula": "Sc2Ga", "space_group": "P6_3/mmc", "share_of_atoms": 0.273, "formation_energy_eV_per_atom": -0.543, "structure_is_by_analogy": true}], "energy_above_that_mixture_meV_per_atom": 104}, "structure": {"cell": {"a": 5.017, "b": 6.666, "c": 15.174}, "sites": [["Sc", "4g", 0, 0.2503, 0], ["Sc", "4i", 0, 0, 0.1885], ["Sc", "8l", 0, 0.2342, 0.3641], ["In", "4j", 0.5, 0, 0.3151], ["Ga", "2b", 0, 0.5, 0.5]], "relaxed_in": "r²SCAN", "before_relaxation": {"source": "a calculated one from the Alexandria database", "space_group": "Immm", "cell": {"a": 5.001, "b": 6.724, "c": 15.139}, "sites": [["Sc", "4g", 0, 0.2457, 0], ["Sc", "4i", 0, 0, 0.1864], ["Sc", "8l", 0, 0.2327, 0.3645], ["In", "4j", 0.5, 0, 0.3134], ["Ga", "2b", 0, 0.5, 0.5]]}}, "run_times": {"relaxation_and_ground_state": ["The learned potential PET-MAD, first guess at the structure, which DFT may not use (11 atoms): 10 s on 4 vCPUs (AMD EPYC).", "r²SCAN single point, 2 runs (11 atoms): 26 s (200 k-points, light settings) and 48 s (48 k-points, spin-polarised) on 4 vCPUs (Intel Xeon).", "r²SCAN single point, 26 runs (spin-polarised): from 9 s (11 atoms, 200 k-points, light settings) to 2.0 min (22 atoms, 240 k-points) on 16 vCPUs, summing to 17 min.", "r²SCAN relaxation, 2 runs (spin-polarised): 39 s (11 atoms, 160 k-points, 6 steps) and 55 s (22 atoms, 72 k-points, 5 steps) on 16 vCPUs (Intel Xeon).", "r²SCAN single point with band energies (11 atoms, 480 k-points, bands at 162 k-points, spin-polarised): 47 s on 16 vCPUs (Intel Xeon).", "Together these used 5.4 vCPU-hours."]}}